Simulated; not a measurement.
{"formula": "As", "space_group": "R-3m", "property": "relaxed structure and ground state", "method": {"name": "vdW-DF-cx", "program": "VASP 6.6.1", "in_general": "The crystal is relaxed with density functional theory in VASP, a plane-wave PAW code, using vdW-DF-cx, a nonlocal van der Waals functional, with spin. DFT starts from a learned potential's guess (PET-MAD or PET-OMat) where that lies near the starting structure, and from the starting structure too where the guess goes far. A few collinear magnetic orders are tried wherever a moment survives, and the relaxation keeps the starting symmetry unless such an order lowers it. All this is at 0 K, for perfectly ordered crystals, without zero-point energy, spin–orbit coupling or a Hubbard U. VASP gives the energies, forces and stresses, and our own optimiser moves the atoms and the cell, with the stress corrected for the finite cutoff."}, "notes": ["Formation energy: 0.000 eV per atom, from grey As (space group R-3m)."], "values": {"volume_Å3_per_atom": 21.19, "density_g_per_cm3": 5.87, "formation_energy_eV_per_atom": 0.0, "band_gap_eV": 0.0, "magnetic_order": "none"}, "structure": {"cell": {"a": 3.787, "c": 10.237}, "sites": [["As", "6c", 0, 0, 0.2295]], "relaxed_in": "vdW-DF-cx", "starting_structure": "a measured one from the Crystallography Open Database", "before_relaxation": {"space_group": "R-3m", "cell": {"a": 3.76, "c": 10.547}, "sites": [["As", "6c", 0, 0, 0.2271]]}}, "measured": ["Measured at 299 K: a = 3.760 Å and c = 10.547 Å (Schiferl and Barrett, Journal of Applied Crystallography, 1969; COD 9009652). The relaxed volume is 1.5% smaller. In the measured cell, the relaxed fractional coordinates put every atom within 0.03 Å of its measured place."], "notes_on_the_results": {"notes": ["Relaxed As: space group R-3m, 2 atoms in the primitive cell, 21.19 Å³ per atom, 5.87 g/cm³", "Neighbours: As has 3 As at 2.54 Å.", "The strongest bonds, judged by their lengths, form layers, and the shortest contact between those is As–As at 3.05 Å.", "DFT ends in this structure both from the starting structure and from a learned potential's guess.", "Magnetism: no moments survive from a start with parallel spins.", "Band gap (vdW-DF-cx): none, as the valence and conduction bands overlap, by at least 0.56 eV. The density of states at the Fermi level, averaged over about 0.1 eV, is 0.09 per eV per atom."]}, "run_times": {"this_calculation": ["VASP, vdW-DF-cx single point, 2 runs (2 atoms, spin-polarised, light settings): 11 s (100 k-points) and 17 s (108 k-points) on 16 vCPUs (AMD EPYC).", "The learned potential PET-OMat, finite-difference Hessian to precondition DFT's relaxation, 7 runs (2 atoms): 6 to 10 s each on 4 vCPUs (AMD EPYC), summing to 60 s.", "VASP, vdW-DF-cx relaxation, 7 runs (2 atoms): from 27 s (100 k-points, 4 steps) to 2.8 min (196 k-points, 10 steps) on 16 vCPUs, summing to 8.2 min.", "VASP, vdW-DF-cx single point with band energies (2 atoms, 11×11×11 k-mesh, bands at 1,381 k-points): 65 s on 16 vCPUs (AMD EPYC).", "Together these used 2.7 vCPU-hours."]}}